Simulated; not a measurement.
{"formula": "BeZnGe2As4", "space_group": "I-42m", "property": "quasiparticle band gap", "method": {"name": "G₀W₀ from HSE06, without phonons or spin–orbit coupling", "program": "dft", "known_error": "In our tests on six crystals whose gaps in r²SCAN are too narrow to start from, G₀W₀ from HSE06 without spin–orbit coupling was 0.1 to 0.5 eV wider than the measured gap."}, "notes": ["The DFT code gives the quasiparticle levels, and our own scripts extrapolate them in plane waves and k-points and interpolate them onto a denser mesh of k-points.", "Coordinates of k are in the reciprocal axes of the conventional cell."], "values": {"band_gap_eV": 0.75, "gap_type": "indirect", "valence_top_at": "Γ", "conduction_bottom_at": "zone-boundary point k = (0.5, 0.5, 0)", "least_direct_gap_eV": 1.0, "least_direct_gap_at": "Γ", "numerical_error_eV": 0.06, "quasiparticle_weight_at_valence_top": 0.78, "quasiparticle_weight_at_conduction_bottom": 0.79, "gap_between_the_same_states_in_HSE06_eV": 0.47, "gap_between_the_same_states_with_bare_exchange_eV": 5.0}, "structure": {"cell": {"a": 5.536, "c": 10.987}, "sites": [["Be", "2a", 0, 0, 0], ["Zn", "2b", 0, 0, 0.5], ["Ge", "4d", 0, 0.5, 0.25], ["As", "8i", 0.2367, 0.2367, 0.1157]], "relaxed_in": "r²SCAN", "starting_structure": "a calculated one from the Alexandria database"}, "ground_state": {"method": "r²SCAN", "program": "dft", "energy_above_hull_meV_per_atom": 15, "band_gap_eV": 0.09, "magnetic_order": "none"}, "notes_on_the_results": {"notes": ["On 108 k-points, with the screening and the empty bands cut off at 100 eV, G₀W₀'s gap is an unconverged 0.72 eV. Extrapolating the mesh, from 32 and 108 points, changes that by +0.04 eV. Extrapolating the basis, by runs with harder PAW files and cutoffs of up to 260 eV on a coarser mesh, and by a remainder that is fitted to higher cutoffs in small cells, changes it by −0.01 eV. The numerical error is about ±0.06 eV, mostly from the basis.", "Spin–orbit coupling leaves r²SCAN with little or no gap, so its effect isn't estimated."]}, "run_times": {"this_property": ["G₀W₀@HSE06 quasiparticle energies with their ground state, 2 runs (8 atoms, 433 bands, 100 eV screening cutoff): 11 s (4 k-points) and 57 s (32 k-points) on 4 vCPUs (AMD EPYC).", "G₀W₀@HSE06 quasiparticle energies with their ground state, 4 runs (8 atoms): from 15 s (4 k-points, 467 bands, 105 eV screening cutoff) to 93 s (108 k-points, 433 bands, 100 eV screening cutoff) on 16 vCPUs, summing to 3.0 min.", "r²SCAN single point with band energies (8 atoms, 245 k-points, bands at 19 k-points): 7 s on 4 vCPUs (AMD EPYC 9R45).", "r²SCAN+SOC single point with band energies (8 atoms, 144 k-points, with a search for the band edges over many further k-points): 17 s on 16 vCPUs (AMD EPYC).", "r²SCAN single point with band energies (8 atoms, 245 k-points, bands at 1 k-point): 15 s on 4 vCPUs (Intel Xeon).", "Together these used 59 vCPU-minutes."]}}